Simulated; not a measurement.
{"formula": "WMoSe4", "space_group": "P-6m2", "property": "point defect", "of": {"defect": "Nb on Mo's site"}, "method": {"name": "HSE06 supercell at one k-point, with the atoms held where r²SCAN+rVV10 left them after a search in PBEsol, and corrected for its size", "program": "VASP 6.6.1, with our DFT code for the band gap and the permittivities, and pydefect 0.10.1 for the correction", "known_error": "Only two deep acceptors' levels were checked, which were 0.06 and 0.13 eV deeper than measured."}, "notes": ["Charges from +1 to −1 were calculated, in a supercell of 54 atoms whose images lie 9.9 Å apart. There, at one mean-value k-point, away from Γ, VASP relaxed eight defect structures with PBEsol, and then, with r²SCAN+rVV10, the best at each charge that the defect held. A relaxation stops, often at its first step in the second functional, once it is predicted to gain under 4 meV more in the first or 8 meV in the second, and that gain is counted. One that runs out of steps may have up to 50 meV left. The size correction (after Kumagai and Oba) uses a static permittivity of 6.6 to 15.5 by axis.", "Where Nb has a partly filled d or f shell, its levels are less sure, since its structures and spins are r²SCAN's, and a hybrid too can misplace such a shell.", "Only the nearest neighbours are listed, so longer bonds may be left out.", "A shallow level's depth isn't the hybrid's own, since the model takes its mass and permittivity from the study in r²SCAN."], "caution": "Some of these results are doubtful; see the notes after them.", "structure": {"cell": {"a": 3.302, "c": 13.122}, "sites": [["W", "1a", 0, 0, 0], ["Mo", "1d", "1/3", "2/3", 0.5], ["Se", "2g", 0, 0, 0.3736], ["Se", "2h", "1/3", "2/3", 0.1269]], "relaxed_in": "r²SCAN+rVV10", "starting_structure": "a calculated one from the Alexandria database"}, "values": {"host_band_gap_eV": 1.42, "stable_charges": [0, -1], "transition_levels": [{"charges": "0/-1", "above_valence_band_eV": 0.09, "below_conduction_band_eV": 1.33, "kind": "shallow acceptor"}]}, "ground_state": {"method": "r²SCAN+rVV10", "program": "our DFT code", "energy_above_hull_meV_per_atom": 1, "magnetic_order": "none"}, "notes_on_the_results": {"notes": ["VASP then ran HSE06 on two of the defect's structures and on the perfect cell, with the atoms held. Those are the states that were stable in r²SCAN or might become so, and the hybrid hasn't tested any other charge. The valence-band top is the perfect cell's highest level, moved by r²SCAN's step from its k-point to the true top, and the gap of 1.4 eV is HSE06's by our DFT code. These values leave out spin–orbit coupling, which narrows the ground state's gap by 0.06 eV.", "As the Fermi level rises through the gap, the defect's charge goes from 0 to −1. (0/−1) is shallow: no deeper state of its hole was found, and a hydrogen-like model with a calculated band mass of 0.89 free-electron masses binds it by roughly 0.089 eV. No positive state was found to be stable in the gap.", "Counting from the valence-band top, the study from r²SCAN+rVV10's energies, in the same gap, has (0/−1) shallow, about 0.089 eV from the valence-band top by a hydrogen-like model.", "At a charge of −1, it has 6 Se at 2.57 Å, where Mo had 6 Se at 2.53 Å.", "In HSE06 some of the charge is in a band at a charge of 0, so that state is left out.", "These further numbers aren't settled. A state at a charge of 0 isn't counted, since some of the charge is in a band. If it is counted, then by HSE06's own states, at 0 and −1, (0/−1) lies 0.18 eV above the valence-band top. The energy of so spread a hole depends on the cell. At its one k-point, the perfect crystal's highest filled level lies 0.24 eV below the valence-band top, and the hole gains up to 0.12 eV by exchange with itself.", "The remaining notes are on the crystal's structure and ground state.", "At its size, the gap in r²SCAN+rVV10 is typically 20 to 40% too narrow, by our tests, and can be under half the real one."]}, "run_times": {"this_property": ["Our DFT code, r²SCAN single point, 2 runs (6 atoms): 7 s (98 k-points) and 10 s (363 k-points) on 4 vCPUs (AMD EPYC).", "Our DFT code, r²SCAN single point with band energies, 3 runs (6 atoms): from 7 s (98 k-points, bands at 70 k-points) to 16 s (98 k-points, bands at 18 k-points) on 4 vCPUs, summing to 30 s.", "Our DFT code, HSE06 single point with band energies (6 atoms, 128 k-points, bands at 2 k-points): 35 s on 16 vCPUs (AMD EPYC).", "Our DFT code, r²SCAN DFPT Γ-point phonons, permittivity and Born charges with their ground state (6 atoms, 300 k-points, further k-points of its own for the field's response): 34 s on 16 vCPUs (AMD EPYC).", "pydefect, finite-size charge corrections, 8 runs: 2 to 3 s each on 4 vCPUs (AMD EPYC), summing to 20 s.", "Its runs, timed or not, include those on the perfect crystal, and the semilocal search for the defect's structures."]}}